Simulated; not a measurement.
{"formula": "Rb2K3TeO6", "space_group": "C2/m", "property": "plasma frequency and Fermi velocity", "method": {"name": "r²SCAN", "program": "The DFT code and BoltzTraP2 26.3.1", "known_error": "In our tests on 28 metals, its plasma frequencies missed the measured ones by 13% in the median and were mostly too high, most of all in the magnets Fe and FeSn, at 1.7 and 2.6 times the measured."}, "notes": ["BoltzTraP2 interpolated the bands from 705 irreducible k-points. The sums over the Fermi surface are at 300 K, without spin–orbit coupling. The plasma frequency is Drude's, unscreened. All electrons are taken to have one mean free path λ, which isn't calculated. Correlations that make electrons heavier are left out.", "These are the figures of the magnetic order that is given, and can change much with that order.", "The remaining notes are on the crystal's structure and ground state.", "Without a U, r²SCAN can turn an insulating oxide or halide with moments into a metal.", "r²SCAN can give a metal moments that are too large, or that the real one lacks, and can choose the wrong order."], "caution": "The crystal's structure or ground state is in some doubt; see the notes after the results.", "values": {"plasma_frequency_eV": 0.58, "rms_fermi_velocity_1e5_m_per_s": 0.53, "resistivity_times_mean_free_path_1e-16_ohm_m2": 81.5, "lowest_plasma_frequency_eV": 0.4, "highest_plasma_frequency_eV": 0.71, "resistivity_times_mean_free_path_along_best_axis_1e-16_ohm_m2": 57.5, "resistivity_times_mean_free_path_along_worst_axis_1e-16_ohm_m2": 150, "spin_polarisation_of_current_percent": -100}, "structure": {"cell": {"a": 6.746, "b": 11.491, "c": 6.295, "beta": 112.39}, "sites": [["Rb", "4g", 0, 0.1665, 0], ["K", "2c", 0, 0, 0.5], ["K", "4h", 0, 0.3374, 0.5], ["Te", "2b", 0, 0.5, 0], ["O", "4i", 0.3282, 0, 0.187], ["O", "8j", 0.1842, 0.3803, 0.1994]], "relaxed_in": "r²SCAN", "starting_structure": "a calculated one from the Alexandria database"}, "ground_state": {"method": "r²SCAN", "program": "dft", "energy_above_hull_meV_per_atom": 81, "magnetic_order": "ferromagnetic", "kind_of_order_is_decided_in_this_method": false}, "notes_on_the_results": {"notes": ["The plasma frequency is 0.71 eV along [101], 0.58 at 5° from [10−1] and 0.40 along b, with a root mean square of 0.58.", "The resistivity times λ is 57.5 × 10⁻¹⁶ Ω m² at 7° from [101], 78.4 at 3° from [10−1] and 150 along b, with a harmonic mean of 81.5.", "The mean plasma frequency is 0.00 eV for the majority spin and 0.58 eV for the minority spin, which add in squares. In these sums the two spins have 0.00 and 0.88 states per eV and atom. With one relaxation time, the current's spin polarisation is 100%, in favour of the minority spin.", "The remaining notes are on the crystal's structure and ground state.", "The magnetic order is undecided, since the lowest states are too close to rank with confidence.", "The ground state's Fermi level lies about 0.1 eV below a gap of about 2.5 eV, with 1 hole between them for every 12 atoms."]}, "run_times": {"this_property": ["r²SCAN single point with band energies, 5 runs (12 atoms, 432 k-points, spin-polarised): from 20 s (bands at 286 k-points) to 67 s (bands at 320 k-points) on 16 vCPUs, summing to 3.9 min.", "BoltzTraP2, band interpolation and Boltzmann transport, 3 runs (12 atoms, 7 bands): from 3 s (107 irreducible k-points) to 5 s (286 irreducible k-points) on 4 vCPUs (AMD EPYC), summing to 12 s.", "Together these used 62 vCPU-minutes."]}}